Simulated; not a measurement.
{"formula": "BaHf(PO4)2", "space_group": "P-3m1", "property": "point defect", "of": {"defect": "F on O's site", "site": ["O", "2d", "1/3", "2/3", 0.0559]}, "method": {"name": "HSE06 supercell at one k-point, with the atoms held where r²SCAN left them after a search in PBEsol, and corrected for its size", "program": "VASP 6.6.1, with our DFT code for the band gap and the permittivities, and pydefect 0.10.1 for the correction"}, "notes": ["Charges from +1 to −1 were calculated, in a supercell of 96 atoms whose images lie 10.5 Å apart. There, at one mean-value k-point, away from Γ, VASP relaxed twelve defect structures with PBEsol, and then, with r²SCAN, the best at each charge that the defect held. A relaxation stops, often at its first step in the second functional, once it is predicted to gain under 4 meV more in the first or 8 meV in the second, and that gain is counted. One that runs out of steps may have up to 50 meV left. The size correction (after Kumagai and Oba) uses a static permittivity of 8.9 to 13.9 by axis. Of two sites it is on the one that is lowest at a charge of +1, by 0.83 eV in PBEsol. Its other charges were started only there, and on another site its levels may differ.", "Only the nearest neighbours are listed, so longer bonds may be left out.", "The remaining notes are on the crystal's structure and ground state.", "The gap in r²SCAN is typically 20 to 30% too narrow, by our tests."], "caution": "Some of these results are doubtful; see the notes after them.", "values": {"host_band_gap_eV": 6.26, "stable_charges": [1, -1], "transition_levels": [{"charges": "+1/-1", "above_valence_band_eV": 4.59, "below_conduction_band_eV": 1.67}]}, "structure": {"cell": {"a": 5.263, "c": 7.517}, "sites": [["Ba", "1a", 0, 0, 0], ["Hf", "1b", 0, 0, 0.5], ["P", "2d", "1/3", "2/3", 0.256], ["O", "2d", "1/3", "2/3", 0.0559], ["O", "6i", 0.1752, 0.8248, 0.3292]], "relaxed_in": "r²SCAN", "starting_structure": "a calculated one from the Materials Cloud three-dimensional crystals database, as copied in the data set Massive Atomic Diversity"}, "ground_state": {"method": "r²SCAN", "program": "our DFT code", "energy_above_hull_meV_per_atom": 8, "magnetic_order": "none"}, "notes_on_the_results": {"notes": ["The perfect crystal gains by a distortion that a defect or a carrier set off in another calculation, so it is probably unstable at 0 K, and these numbers are for the undistorted form.", "VASP then ran HSE06 on four of the defect's structures and on the perfect cell, with the atoms held. Those are the states that were stable in r²SCAN or might become so, and the hybrid hasn't tested any other charge. The valence-band top is the perfect cell's highest level, moved by r²SCAN's step from its k-point to the true top, and the gap of 6.3 eV is HSE06's by our DFT code. These values leave out spin–orbit coupling, which narrows the ground state's gap by 0.02 eV.", "As the Fermi level rises through the gap, the defect's charge goes from +1 to −1. (+1/−1) lies 4.59 eV above the valence-band top and 1.67 eV below the conduction-band bottom. It takes more than one electron at once (negative U), and there the charge 0 lies 1.27 eV higher.", "Counting from the valence-band top, the study from r²SCAN's energies, in the same gap, has (+1/−1) at 4.48 eV.", "At a charge of +1, it has 1 P at 1.58 Å, where O had 1 P at 1.50 Å. At a charge of −1, it has 3 Ba at 2.70 Å and 6 O at 2.96 to 3.20 Å, where O had 1 P at 1.50 Å and 6 O at 2.51 to 3.15 Å (of which 1 P is now 3.55 Å away), and lies 0.8 Å off the site, and one P atom has moved 1.3 Å away from the defect's site.", "HSE06 often makes so wide a gap too narrow, by a few tenths of an eV or, in the widest, by over 2 eV, so levels may lie further from one edge or both than is given, and one just inside the true gap may be missed.", "The remaining notes are on the crystal's structure and ground state.", "The crystal lies 8 meV per atom above another structure of this formula, one from the Materials Project in space group C2/m."], "on_the_method": {"known_error": "Twenty donors' levels were 0.13 eV from measured ones on average, but the eight deeper than 0.1 eV were 0.3 off and the worst 1.2."}}, "run_times": {"this_property": ["Our DFT code, r²SCAN single point (12 atoms, 75 k-points): 4 s on 4 vCPUs (AMD EPYC).", "Our DFT code, HSE06 single point with band energies (12 atoms, 36 k-points, bands at 1 k-point): 23 s on 16 vCPUs (AMD EPYC).", "Our DFT code, r²SCAN single point with band energies (12 atoms, 144 k-points, bands at 4 k-points): 5 s on 4 vCPUs (AMD EPYC).", "Our DFT code, r²SCAN DFPT Γ-point phonons, permittivity and Born charges with their ground state (12 atoms, 75 k-points, further k-points of its own for the field's response): 17 s on 16 vCPUs (AMD EPYC).", "pydefect, finite-size charge corrections, 17 runs: 2 to 4 s each on 4 vCPUs, summing to 49 s.", "Its runs, timed or not, include those on the perfect crystal, and the semilocal search for the defect's structures."]}}